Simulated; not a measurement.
{"formula": "Sr2PdZnGa2", "space_group": "Ibam", "property": "plasma frequency and Fermi velocity", "method": {"name": "r²SCAN", "program": "The DFT code and BoltzTraP2 26.3.1", "known_error": "In our tests on 28 metals, its plasma frequencies missed the measured ones by 13% in the median and were mostly too high, most of all in the magnets Fe and FeSn, at 1.7 and 2.6 times the measured."}, "notes": ["BoltzTraP2 interpolated the bands from 6843 irreducible k-points. The sums over the Fermi surface are at 300 K, without spin–orbit coupling. The plasma frequency is Drude's, unscreened. All electrons are taken to have one mean free path λ, which isn't calculated. Correlations that make electrons heavier are left out."], "values": {"plasma_frequency_eV": 3.16, "rms_fermi_velocity_1e5_m_per_s": 3.89, "resistivity_times_mean_free_path_1e-16_ohm_m2": 21.0, "lowest_plasma_frequency_eV": 2.18, "highest_plasma_frequency_eV": 3.65, "resistivity_times_mean_free_path_along_best_axis_1e-16_ohm_m2": 16.3, "resistivity_times_mean_free_path_along_worst_axis_1e-16_ohm_m2": 39.3}, "structure": {"cell": {"a": 6.32, "b": 14.581, "c": 6.368}, "sites": [["Sr", "8j", 0.2485, 0.3399, 0], ["Pd", "4a", 0, 0, 0.25], ["Zn", "4b", 0.5, 0, 0.25], ["Ga", "8j", 0.247, 0.091, 0]], "relaxed_in": "r²SCAN", "starting_structure": "a calculated one from the Alexandria database"}, "ground_state": {"method": "r²SCAN", "program": "dft", "energy_above_hull_meV_per_atom": 63, "magnetic_order": "none"}, "notes_on_the_results": {"notes": ["The plasma frequency is 3.65 eV along a, 3.44 along c and 2.18 along b, with a root mean square of 3.16. On their own k-mesh, these sums have 0.62 states per eV and atom at the Fermi level.", "The resistivity times λ is 16.3 × 10⁻¹⁶ Ω m² along a, 17.8 along c and 39.3 along b, with a harmonic mean of 21.0."]}, "run_times": {"this_property": ["r²SCAN single point with band energies, 15 runs (12 atoms, 147 k-points): from 9 s (bands at 54 k-points) to 94 s (bands at 1,711 k-points) on 16 vCPUs, summing to 13 min.", "BoltzTraP2, band interpolation and Boltzmann transport, 5 runs (12 atoms): from 3 s (6 bands, 54 irreducible k-points) to 37 s (7 bands, 2,293 irreducible k-points) on 4 vCPUs (AMD EPYC), summing to 55 s.", "BoltzTraP2, band interpolation and Boltzmann transport (12 atoms, 7 bands, 6,843 irreducible k-points): 2.5 min on 32 vCPUs (Intel Xeon).", "Together these used 4.7 vCPU-hours."]}}